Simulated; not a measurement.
{"formula": "Sr2CuO3", "space_group": "Immm", "property": "core-level shift in X-ray photoemission", "of": {"line": "Sr 3d", "reference": "strontium, in space group 225"}, "method": {"name": "r²SCAN without spin–orbit coupling, with a core electron taken out of one atom in a supercell of 72 atoms, and the valence electrons relaxed (ΔSCF). Our own script subtracts the reference crystal's result", "program": "VASP 6.6.1, with our DFT code and pydefect 0.10.1 for a charged supercell's images", "known_error": "Our only tests on magnets were ten lines of Fe, Co, Ni, NiO, Co₃Sn₂S₂, CuBi₂O₄ and VN (to which r²SCAN gives moments), of which divalent Cu's lay 1.5 eV below the measured one, and the others from 0.7 below to 0.4 above, while in ionic oxides without moments most lines were about 1 eV too high."}, "notes": ["The hole leaves the supercell charged. The screening part includes a correction of +0.34 eV for its periodic images, with the electrons' permittivity of 3.9 to 10.6 that our DFT code gives in PBEsol+U.", "Counted from the valence band's top, as the known error's measurements of such crystals are too, a shift tells as much of that top as of the atom's charge. Counted from the Fermi level, as most spectra are, the line would lie higher by up to that top's real distance from the conduction band. The top is r²SCAN's, whose error differs between kinds of state, so a small shift between two crystals with unlike tops may be the functional's.", "A positive shift is a higher binding energy than the reference's. The initial-state part is from the level's depth in the ground state, and the screening part is positive where the hole is screened less well than in the reference. Satellites, vibrations and surfaces are left out.", "The level's depth is from the crystal's own cell, and the screening part from two runs of the supercell with the same settings, with the hole and without. There the hole's atom is a species of its own, and the others may have softer PAW files.", "The reference was calculated at its measured structure.", "The remaining notes are on the crystal's structure and ground state.", "r²SCAN can choose the wrong magnetic order, or give one to a crystal that really has none."], "caution": "The crystal's structure or ground state is in some doubt; see the notes after the results.", "values": {"binding_energy_from_the_valence_band_top_eV": 131.83, "binding_energy_shift_eV": -2.37, "initial_state_part_eV": -3.73, "screening_part_eV": 1.35, "counted_from": "the valence band's top", "reference_counted_from": "the Fermi level"}, "structure": {"cell": {"a": 3.51, "b": 3.915, "c": 12.64}, "sites": [["Sr", "4i", 0, 0, 0.3528], ["Cu", "2a", 0, 0, 0], ["O", "2d", 0.5, 0, 0.5], ["O", "4i", 0, 0, 0.1544]], "relaxed_in": "r²SCAN", "starting_structure": "a measured one from the Crystallography Open Database"}, "ground_state": {"method": "r²SCAN", "program": "our DFT code", "energy_above_hull_meV_per_atom": 0, "magnetic_order": "antiferromagnetic"}, "notes_on_the_results": {"notes": ["The spins were started in the crystal's antiferromagnetic order. The reference, strontium, is calculated with no moments allowed, so any shift includes what the moments themselves do.", "The remaining notes are on the crystal's structure and ground state.", "Without a U, the gap in r²SCAN of a compound with moments on an open d shell can be several times too narrow."]}, "run_times": {"this_property": ["Our DFT code, PBEsol+U DFPT permittivity and Born charges with their ground state (12 atoms, 108 k-points, 160-point k-mesh for the field's response in a reduced basis, 1,440-point k-mesh for the sum of the electric susceptibility, spin-polarised): 4.3 min on 16 vCPUs (AMD EPYC).", "pydefect, image-charge correction: 2 s on 4 vCPUs (AMD EPYC).", "Its runs, timed or not, include those on its reference."]}}